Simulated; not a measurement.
{"formula": "Sc6Sn2C", "space_group": "Fm-3m", "property": "optical response and colour of a metal", "method": {"name": "r²SCAN", "program": "dft", "known_error": "In our tests on 21 metals, its reflectance near 633 nm missed the measured one by 4 percentage points in the median, but by 19 to 28 in copper, TiN and AuAl₂, and in an earlier test by 38 in VN."}, "notes": ["The spectrum is that of independent particles, without local fields or spin–orbit coupling. The free electrons' damping isn't calculated, but taken as 0.1 eV. The transitions between bands are smeared by 0.1 eV, and their lifetimes, which would smooth peaks and dips, are left out.", "A reflectance is a flat surface's at normal incidence, and the colour is that of its mirror reflection in daylight. They and ε are means over polarisations. The film is free-standing and has that mean ε, and the sunlight is AM1.5G. The sphere is far smaller than the wavelength, and a value for a range is a mean over photon energy. The dip is the lowest clear local minimum from 390 to 750 nm, and its place is only rough.", "These are the figures of the magnetic order that is given, and can change much with that order. The plasma energy and colour can be far off if the moments are false.", "The lowest plasmon is taken as the first energy at which ε₁ rises through zero with an ε₂ under 2, or under 5 if that zero is sharp. The strongest peak of energy loss can lie far higher. Over 8 eV ε₁ often grazes zero, so the plasmon can be many eV wide, and another zero could have counted. Its energy hasn't been tested against measurement."], "caution": "The crystal's structure or ground state is in some doubt; see the notes after the results.", "values": {"unscreened_plasma_energy_of_free_electrons_eV": 2.53, "lowest_plasmon_eV": 14.29, "interband_onset_eV": null, "reflectance_percent": {"450 nm": 46, "550 nm": 43, "633 nm": 40, "650 nm": 39}, "permittivity_at_633_nm": {"ε1": 8.2, "ε2": 12}, "dip_in_reflectance": {"wavelength_nm": 700, "reflectance_percent": 37}, "interband_ε2": {"0.5 eV": 45, "0.75 eV": 25, "1 eV": 10, "1.25 eV": 12, "1.5 eV": 13, "2 eV": 12, "3 eV": 12, "5 eV": 12}, "colour_CIELAB": {"L*": 70, "a*": 1, "b*": -2, "C*": 3}, "sunlight_absorbed_by_an_opaque_piece_percent": 56, "daylight_through_a_10_nm_film_percent": 32, "absorption_of_a_small_sphere_in_water_um2_per_um3": {"400 to 700 nm": 14, "700 to 1350 nm": 8.0}, "mean_interband_ε2_from_800_to_2500_nm": 19}, "structure": {"cell": {"a": 9.057}, "sites": [["Sc", "24e", 0.2469, 0, 0], ["Sn", "8c", 0.25, 0.25, 0.25], ["C", "4a", 0, 0, 0]], "relaxed_in": "r²SCAN", "starting_structure": "a calculated one from the Alexandria database"}, "ground_state": {"method": "r²SCAN", "program": "dft", "energy_above_hull_meV_per_atom": 39, "magnetic_order": "ferromagnetic"}, "notes_on_the_results": {"notes": ["The mean ε₁ first rises through zero at 0.97 eV, but with an ε₂ of 10 that is too damped to count as a plasmon. The lowest zero that is sharp, or has little loss, is the plasmon at 14.29 eV.", "Up to 8 eV, the mean ε₂ of the transitions between bands has local peaks of 16 at 2.8 eV, 14 at 3.5 eV and 13 at 5.0 eV. It is already over 1 at 0.3 eV, the lowest energy that is looked at, so no onset is given. A clear window, in which it stays under 1 just above the plasmon, is looked for only where the plasmon lies under 5 eV.", "Between 0.5 and 5 eV, a small sphere of it in water absorbs with its most prominent peak at 3.08 eV, where its cross-section for each volume is 23 μm² per μm³ and ε is 2.6 + 10i. By 5 eV that cross-section has risen further, to 41. The sphere's plasmon needs ε₁ near −3.5 and a small ε₂.", "The remaining notes are on the crystal's structure and ground state.", "DFT often gives a metal weak moments that the real one lacks, so this one's may not be real."]}, "run_times": {"this_property": ["r²SCAN single point with independent-particle optics (9 atoms, 8×8×8 k-mesh, 136 bands, k·p interpolation between the k-points, spin-polarised): 65 s on 4 vCPUs (AMD EPYC)."]}}